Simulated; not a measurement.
{"formula": "SrCaZnP2", "space_group": "Cmc2_1", "property": "point defect", "of": {"defect": "Sr on Ca's site"}, "method": {"name": "HSE06 supercell at one k-point, with the atoms held where r²SCAN left them after a search in PBEsol, and corrected for its size", "program": "VASP 6.6.1, with our DFT code for the band gap and the permittivities, and pydefect 0.10.1 for the correction"}, "notes": ["Charges from +2 to −2 were calculated, in a supercell of 50 atoms whose images lie 11.0 Å apart. There, at one mean-value k-point, away from Γ, VASP relaxed 17 defect structures with PBEsol, and then, with r²SCAN, the best at each charge that the defect held. A relaxation stops, often at its first step in the second functional, once it is predicted to gain under 4 meV more in the first or 8 meV in the second, and that gain is counted. One that runs out of steps may have up to 50 meV left. The size correction (after Kumagai and Oba) uses a static permittivity of 15.1 to 17.3 by axis.", "VASP then ran HSE06 on one of the defect's structures and on the perfect cell, with the atoms held. Those are the states that were stable in r²SCAN or might become so, and the hybrid hasn't tested any other charge. The valence-band top is the perfect cell's highest level, moved by r²SCAN's step from its k-point to the true top, and the gap of 1.0 eV is HSE06's by our DFT code.", "An electron that might trap itself beside it wasn't sought. Only the nearest neighbours are listed, so longer bonds may be left out."], "structure": {"cell": {"a": 4.075, "b": 16.369, "c": 7.348}, "sites": [["Sr", "4a", 0, 0.0315, 0], ["Ca", "4a", 0, 0.2065, 0.33], ["Zn", "4a", 0, 0.3789, 0.1061], ["P", "4a", 0, 0.171, 0.7285], ["P", "4a", 0, 0.4235, 0.7988]], "relaxed_in": "r²SCAN", "starting_structure": "a calculated one, made by putting other elements into a structure from the Materials Project or the Crystallography Open Database and relaxing it with the learned potential PET-OMat"}, "values": {"host_band_gap_eV": 1.0, "stable_charges": [0], "transition_levels": []}, "ground_state": {"method": "r²SCAN", "program": "our DFT code", "energy_above_hull_meV_per_atom": 62, "magnetic_order": "none"}, "notes_on_the_results": {"notes": ["The defect is neutral at every Fermi level, with no level found in the gap. No positive state was found to be stable in the gap. No negative state was found to be stable in the gap.", "Counting from the valence-band top, the study from r²SCAN's energies, in the same gap, has no level in the gap.", "At a charge of 0, it has 5 P at 3.00 to 3.07 Å and 3 Zn at 3.29 Å, where Ca had 5 P at 2.95 to 2.98 Å and 3 Zn at 3.20 to 3.27 Å.", "The remaining notes are on the crystal's structure and ground state.", "The crystal lies 62 meV per atom above another structure of this formula, one from OQMD in space group Cmc2_1 too but with its atoms arranged differently.", "At its size, the gap in r²SCAN is typically 20 to 40% too narrow, by our tests, and can be under half the real one."], "on_the_method": {"known_error": "This sort of defect wasn't checked systematically, but donors' levels deeper than 0.1 eV were 0.3 eV from measured ones on average, and anion vacancies' 0.5 eV."}}, "run_times": {"this_property": ["Our DFT code, r²SCAN single point (10 atoms, 48 k-points): 10 s on 4 vCPUs (AMD EPYC).", "Our DFT code, HSE06 single point with band energies (10 atoms, 80 k-points, bands at 2 k-points): 1.7 min on 16 vCPUs (AMD EPYC).", "Our DFT code, r²SCAN single point with band energies (10 atoms, 80 k-points, bands at 4 k-points): 14 s on 4 vCPUs (AMD EPYC).", "Our DFT code, r²SCAN DFPT Γ-point phonons, permittivity and Born charges with their ground state (10 atoms, 120 k-points, 630-point k-mesh for the density and further k-points of its own for the field's response): 1.8 min on 16 vCPUs (AMD EPYC).", "pydefect, finite-size charge corrections, 14 runs: 2 to 3 s each on 4 vCPUs (AMD EPYC), summing to 33 s.", "Its runs, timed or not, include those on the perfect crystal, and the semilocal search for the defect's structures."]}}